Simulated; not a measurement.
{"formula": "CdGaAsS", "space_group": "R3m", "property": "Seebeck coefficient against doping and temperature", "of": {"carriers": "holes"}, "method": {"name": "Boltzmann equation at a constant relaxation time, on HSE06's bands with spin–orbit coupling, as our own script fitted them to its levels and r²SCAN's", "program": "The DFT code and BoltzTraP2 26.3.1", "known_error": "In our tests on 16 doped crystals with gaps under 1 eV in r²SCAN, it missed 66 measured coefficients by 20 μV/K in the median, and nine in ten by under 70."}, "notes": ["BoltzTraP2 interpolated the bands from 147 k-points that symmetry leaves distinct, and misses further points near the edges by about 1 meV.", "Each mass is that of one parabolic band with as many holes and the same conductivity or Seebeck coefficient.", "The values without an axis are for grains of all orientations side by side.", "While one sign of carrier conducts, the coefficient depends on how the relaxation time changes with energy, and not on its length. The second set of values has scattering in proportion to the density of states, which in doped crystals missed measurements by more, nearly always falling short, and sometimes had the wrong sign.", "Doping only moves the Fermi level in the static crystal's bands, which is crude at 10²¹ per cm³. Phonon drag and polarons are left out, and whether the crystal can be so doped or so heated isn't calculated."], "structure": {"cell": {"a": 4.05, "c": 20.212}, "sites": [["Cd", "3a", 0, 0, 0], ["Ga", "3a", 0, 0, 0.4996], ["As", "3a", 0, 0, 0.8709], ["S", "3a", 0, 0, 0.3844]], "relaxed_in": "r²SCAN", "starting_structure": "a calculated one, made by putting other elements into a structure from the Materials Project or the Crystallography Open Database and relaxing it with the learned potential PET-OMat"}, "values": {"net_doping_per_cm3": [1e+18, 1e+19, 1e+20, 1e+21], "seebeck_coefficient_microvolt_per_K": {"300 K": [360, 184, 91, 32], "600 K": [509, 319, 169, 64], "900 K": [599, 404, 228, 92]}, "seebeck_coefficient_with_scattering_by_density_of_states_microvolt_per_K": {"300 K": [274, 98, 21, 16], "600 K": [393, 203, 67, 32], "900 K": [474, 281, 119, 46]}, "seebeck_coefficient_by_axis_microvolt_per_K": {"a": {"300 K": [358, 182, 91, 33], "600 K": [508, 318, 170, 63], "900 K": [599, 404, 228, 90]}, "c": {"300 K": [396, 219, 97, 24], "600 K": [528, 335, 165, 65], "900 K": [603, 407, 224, 124]}}, "conductivity_over_relaxation_time_1e18_per_ohm_m_s": {"300 K": [0.092, 0.8, 5.2, 39], "600 K": [0.062, 0.6, 5.0, 38], "900 K": [0.051, 0.5, 4.6, 37]}, "conductivity_over_relaxation_time_by_axis_1e18_per_ohm_m_s": {"a": {"300 K": [0.13, 1.1, 7.2, 55], "600 K": [0.087, 0.84, 6.9, 54], "900 K": [0.071, 0.7, 6.5, 53]}, "c": {"300 K": [0.014, 0.13, 1.2, 6.4], "600 K": [0.012, 0.12, 1.1, 6.5], "900 K": [0.01, 0.1, 0.94, 7.1]}}, "undoped_seebeck_coefficient_microvolt_per_K": {"900 K": -493}, "undoped_seebeck_coefficient_with_scattering_by_density_of_states_microvolt_per_K": {"900 K": -731}, "undoped_seebeck_coefficient_by_axis_microvolt_per_K": {"a": {"900 K": -425}, "c": {"900 K": -726}}, "undoped_conductivity_over_relaxation_time_1e18_per_ohm_m_s": {"900 K": 0.0011}, "undoped_conductivity_over_relaxation_time_by_axis_1e18_per_ohm_m_s": {"a": {"900 K": 0.0012}, "c": {"900 K": 0.00073}}, "undoped_carriers_of_each_sign_per_cm3": {"900 K": 3600000000000000.0}, "fermi_level_below_the_valence_band_top_eV": {"300 K": [-0.04, 0.03, 0.14, 0.4], "600 K": [-0.16, -0.04, 0.11, 0.39], "900 K": [-0.32, -0.14, 0.06, 0.38]}, "conductivity_mass_in_electron_masses": {"300 K": [0.31, 0.35, 0.54, 0.72], "600 K": [0.46, 0.47, 0.57, 0.73], "900 K": [0.55, 0.56, 0.61, 0.75]}, "seebeck_mass_in_electron_masses": {"300 K": [0.35, 0.39, 0.7, 1.1], "600 K": [0.56, 0.59, 0.79, 1.1], "900 K": [0.76, 0.77, 0.87, 1.1]}, "highest_power_factor_over_relaxation_time_1e10_W_per_m_K2_s": {"300 K": 5.8, "600 K": 18, "900 K": 34}, "doping_at_that_power_factor_per_cm3": {"300 K": 3e+20, "600 K": 4e+20, "900 K": 5e+20}, "seebeck_coefficient_at_that_power_factor_microvolt_per_K": {"300 K": 66, "600 K": 105, "900 K": 124}, "with_a_coefficient_of_at_least_100_microvolt_per_K": {"highest_power_factor_over_relaxation_time_1e10_W_per_m_K2_s": {"300 K": 3.8}, "doping_at_that_power_factor_per_cm3": {"300 K": 7e+19}, "seebeck_coefficient_at_that_power_factor_microvolt_per_K": {"300 K": 100}}, "gap_of_these_bands_eV": 1.3}, "ground_state": {"method": "r²SCAN", "program": "dft", "energy_above_hull_meV_per_atom": 12, "magnetic_order": "none"}, "notes_on_the_results": {"notes": ["The bands are r²SCAN's, corrected by a fit to HSE06's own levels at 59 k-points. Near the edges the fit misses a point that is left out of it by about 1 meV, on average.", "The bands have a gap of 1.30 eV, against a gap of 0.91 eV in r²SCAN with spin–orbit coupling.", "Within 0.3 eV of their top, the valence bands have maxima at Γ (one valley) and at Γ (one valley, 0.18 eV lower).", "The undoped values hang on the gap, and the coefficient above all on the assumption that electrons and holes have the same relaxation time. At 900 K they hold only for a perfect crystal, since a real one's defects can outnumber so few carriers. At 300 and 600 K the gap is too wide for the sums to give them.", "The highest power factor is sought among the dopings of 10¹⁷ to 10²¹ per cm³ that give the coefficient the carriers' own sign, and leave the Fermi level within 0.5 eV of the gap. At 300 K its coefficient is under 100 μV/K in size, so the carriers' own conduction of heat would leave a poor thermoelectric.", "The remaining notes are on the crystal's structure and ground state.", "At its size, the gap in r²SCAN is typically 20 to 40% too narrow, by our tests, and can be under half the real one."]}, "run_times": {"this_property": ["r²SCAN+SOC single point with band energies, 6 runs (4 atoms, 196 k-points): from 15 s (bands at 12 k-points) to 27 s (bands at 58 k-points) on 4 vCPUs (AMD EPYC), summing to 2.1 min.", "Gaussian-process model of a hybrid's correction to the bands, 3 runs: 1 to 2 s each on 4 vCPUs (AMD EPYC), summing to 5 s.", "HSE06+SOC single point with band energies, 2 runs (4 atoms, 75 k-points, light settings): 52 s (bands at 20 k-points) and 94 s (bands at 27 k-points) on 16 vCPUs (AMD EPYC).", "BoltzTraP2, band interpolation and Boltzmann transport (4 atoms, 10 bands, 147 irreducible k-points): 20 s on 4 vCPUs (AMD EPYC).", "BoltzTraP2, band interpolation and search for valleys (4 atoms, 10 bands, 147 irreducible k-points): 18 s on 4 vCPUs (AMD EPYC).", "Together these used 50 vCPU-minutes."]}}